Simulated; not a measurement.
{"material": "amorphous Hf₉₀Y₁₀ oxide", "family": "amorphous high-κ oxides", "design": {"base": "Hf", "second": "Y", "second_percent": 10, "third": null, "third_percent": 0, "fourth": null, "fourth_percent": 0, "nitrogen": 0}, "nominal_atomic_percent": {"Hf": 30.51, "O": 66.1, "Y": 3.39}, "method": "One cell of this glass, which learned potentials quenched from the melt and DFT then relaxed. One cell's values scatter about the glass's. Springs kept the hot anions from pairing. So fast a quench leaves more disorder than a real glass has, and the composition may really crystallise or unmix. VASP then calculated the cells in r²SCAN+rVV10 at one k-point, without spin. A cell counts as relaxed if no force is over 0.15 eV/Å. A learned potential proposes how the ions follow a strain or a field, and directions in which it slides are pinned. That can leave one cell's modulus a fifth too high. The moduli are Voigt's averages, an upper bound. Neighbours are counted within 1.32 times the cation's usual distance to its three nearest anions, and their means are over the cations. The mean bond length averages each kind of bond's median. The formation energy is from the elements' crystals and molecules, whose runs had their own cutoff and k-meshes, with no correction. The electrons' responses are plain r²SCAN's. The spectrum is of independent electrons on a finer mesh, with the empty bands raised by HSE06's shift. Tauc's line is fitted where α is 30,000 to 200,000 per cm, and no gap is given where it ends well below the cells' lowest transitions. The index is at 633 nm, from ε∞ in a finite field, with that spectrum's dispersion.", "check_against_measurements": {"summary": "Against measurements on dense films and bulk glasses of oxides and oxynitrides, this method's mean error, and its root-mean-square error in a change, were: density 1% low and 5% (45 cases); Young's modulus 18% low and 21% (29 cases); index 1% high and 3% (34 cases); dielectric constant κ 3% low and 37% (76 cases); Tauc gap 13% low and 23% (31 cases, and 1 with no value). Over amorphous materials of all sorts, they were 1% high and 2% for 50 bond lengths, and 1% high and 13% for 53 coordination numbers. No formation energy or thermal conductivity was compared.", "properties": {"density": {"bar": "met", "least_change_taken_as_resolved": "12%"}, "Young's modulus": {"bar": "missed, with an error in a change of 21% (23% among films), against a bar of 11% and 64% for predicting no change", "least_change_taken_as_resolved": "26%"}, "refractive index": {"bar": "missed, with an error in a change of 4.1% among films, against a bar of 3.5% and 19% for predicting no change", "least_change_taken_as_resolved": "7%"}, "dielectric constant κ": {"bar": "missed, with an error in a change of 37% (45% among films), against a bar of 15% and 90% for predicting no change", "least_change_taken_as_resolved": "57%"}, "Tauc gap": {"bar": "missed, with an error in a change of 23%, against a bar of 9% and 39% for predicting no change", "least_change_taken_as_resolved": "26%"}, "mean bond length": {"bar": "missed, with an error in a change of 2.7% among films, against a bar of 2% and 22% for predicting no change", "least_change_taken_as_resolved": "4%"}, "mean coordination number": {"bar": "missed, with an error in a change of 13% (15% among films), against a bar of 10% and 69% for predicting no change", "least_change_taken_as_resolved": "17%"}}}, "atoms_in_the_cell": {"Hf": 31, "O": 65, "Y": 2}, "density_g_per_cm3": 9.568, "youngs_modulus_gpa": 154.035, "mean_coordination": 6.697, "mean_bond_length_angstrom": 2.13, "formation_energy_ev_per_atom": -3.748, "bulk_modulus_gpa": 135.092, "shear_modulus_gpa": 58.794, "failures": [], "structure_from_the_learned_potential": {"cubic_cell_side_angstrom": 10.589, "positions_angstrom": {"Hf": [[2.464, 7.261, 2.502], [1.71, 1.742, 6.728], [9.274, 8.727, 3.069], [10.551, 7.697, 8.115], [9.03, 2.601, 9.799], [6.062, 8.317, 3.51], [1.706, 2.322, 10.406], [4.908, 7.499, 9.196], [9.102, 0.39, 6.228], [3.945, 9.948, 1.102], [2.527, 9.707, 8.264], [2.502, 1.754, 2.869], [9.631, 1.889, 3.125], [4.602, 4.922, 3.086], [1.688, 5.019, 8.505], [1.33, 9.429, 5.021], [5.627, 1.751, 3.829], [10.31, 5.631, 3.501], [7.521, 0.526, 1.191], [2.529, 4.187, 5.191], [7.045, 0.101, 8.767], [0.396, 9.983, 0.523], [3.707, 7.103, 6.106], [7.865, 8.113, 0.083], [4.152, 4.529, 0.094], [6.663, 5.153, 5.407], [5.044, 10.249, 6.157], [7.374, 7.997, 6.717], [10.156, 5.842, 0.314], [9.627, 4.359, 6.426], [7.261, 5.218, 8.727]], "O": [[7.137, 10.135, 6.606], [8.623, 5.147, 4.725], [0.958, 6.558, 9.617], [4.601, 5.391, 5.243], [0.563, 4.744, 5.073], [2.658, 5.506, 3.676], [7.461, 1.197, 3.163], [8.589, 2.312, 1.284], [2.966, 3.539, 9.255], [6.845, 8.618, 8.747], [3.542, 6.057, 9.336], [3.778, 5.999, 1.498], [1.606, 2.34, 4.71], [9.935, 10.135, 4.432], [6.594, 3.96, 6.924], [4.374, 8.408, 2.311], [1.632, 8.24, 6.958], [9.527, 10.555, 1.993], [2.271, 1.104, 8.625], [8.082, 6.086, 6.88], [6.15, 6.256, 3.341], [8.936, 6.911, 9.422], [6.406, 3.714, 3.98], [1.886, 8.802, 1.382], [8.388, 4.611, 10.543], [7.147, 1.71, 10.026], [0.898, 5.987, 1.824], [3.662, 9.045, 9.845], [3.861, 3.099, 3.816], [3.301, 2.967, 6.609], [5.517, 10.2, 4.193], [5.416, 1.603, 5.769], [6.352, 6.697, 10.395], [0.488, 0.117, 6.585], [9.311, 2.186, 5.301], [0.047, 5.834, 7.39], [0.719, 3.356, 7.383], [5.53, 4.02, 1.522], [8.852, 6.34, 2.088], [4.168, 8.581, 7.473], [2.968, 10.523, 6.269], [8.437, 10.005, 10.252], [9.693, 3.871, 2.807], [2.085, 10.508, 3.61], [0.385, 4.0, 10.121], [5.851, 10.195, 0.34], [8.672, 1.15, 8.045], [0.361, 7.747, 3.81], [5.589, 8.027, 5.526], [0.769, 9.269, 9.241], [7.935, 8.187, 4.541], [4.413, 1.012, 2.309], [2.297, 0.549, 0.699], [9.852, 8.247, 0.94], [0.713, 1.98, 2.05], [8.743, 3.86, 8.214], [2.876, 8.001, 4.549], [5.802, 6.533, 7.62], [9.235, 8.761, 7.046], [5.184, 0.53, 8.117], [2.595, 5.575, 6.778], [2.927, 3.207, 1.194], [7.406, 8.907, 2.029], [5.686, 4.15, 9.382], [10.535, 1.278, 10.148]], "Y": [[7.63, 4.463, 2.059], [5.012, 2.727, 7.793]]}}, "structure_relaxed_by_dft": {"cubic_cell_side_angstrom": 10.542, "positions_angstrom": {"Hf": [[2.459, 7.24, 2.483], [1.679, 1.725, 6.683], [9.24, 8.68, 3.046], [10.499, 7.652, 8.071], [8.989, 2.595, 9.768], [6.031, 8.274, 3.497], [1.701, 2.316, 10.346], [4.882, 7.476, 9.15], [9.049, 0.371, 6.221], [3.93, 9.898, 1.088], [2.512, 9.67, 8.222], [2.506, 1.741, 2.821], [9.627, 1.869, 3.133], [4.567, 4.89, 3.063], [1.662, 4.992, 8.471], [1.331, 9.382, 4.993], [5.616, 1.757, 3.814], [10.278, 5.611, 3.51], [7.489, 0.53, 1.208], [2.504, 4.161, 5.166], [6.991, 0.102, 8.75], [0.38, 9.951, 0.5], [3.666, 7.063, 6.096], [7.802, 8.095, 0.082], [4.156, 4.508, 0.08], [6.612, 5.162, 5.396], [5.009, 10.206, 6.125], [7.342, 7.965, 6.676], [10.108, 5.834, 0.326], [9.549, 4.299, 6.387], [7.251, 5.222, 8.706]], "O": [[7.092, 10.094, 6.582], [8.572, 5.143, 4.693], [0.954, 6.546, 9.584], [4.547, 5.357, 5.207], [0.548, 4.722, 5.081], [2.615, 5.48, 3.65], [7.47, 1.212, 3.188], [8.576, 2.29, 1.286], [2.971, 3.519, 9.2], [6.821, 8.57, 8.697], [3.523, 6.036, 9.274], [3.759, 5.971, 1.476], [1.556, 2.313, 4.656], [9.889, 10.124, 4.406], [6.598, 3.933, 6.879], [4.365, 8.362, 2.286], [1.645, 8.18, 6.91], [9.489, 10.504, 1.984], [2.258, 1.101, 8.582], [8.057, 6.072, 6.85], [6.117, 6.223, 3.319], [8.875, 6.881, 9.375], [6.365, 3.709, 3.973], [1.871, 8.768, 1.363], [8.348, 4.603, 10.531], [7.09, 1.71, 10.007], [0.893, 5.966, 1.82], [3.625, 8.996, 9.8], [3.842, 3.065, 3.799], [3.279, 2.927, 6.559], [5.501, 10.158, 4.165], [5.395, 1.6, 5.751], [6.308, 6.662, 10.356], [0.485, 0.085, 6.573], [9.282, 2.205, 5.336], [0.036, 5.793, 7.37], [0.706, 3.33, 7.361], [5.515, 3.98, 1.518], [8.817, 6.342, 2.121], [4.162, 8.556, 7.433], [2.939, 10.475, 6.218], [8.417, 9.978, 10.21], [9.672, 3.848, 2.815], [2.103, 10.444, 3.565], [0.381, 3.984, 10.078], [5.857, 10.068, 0.287], [8.619, 1.158, 8.027], [0.372, 7.72, 3.808], [5.561, 7.97, 5.497], [0.762, 9.224, 9.189], [7.905, 8.161, 4.531], [4.448, 1.005, 2.259], [2.304, 0.557, 0.697], [9.798, 8.201, 0.92], [0.72, 1.973, 1.996], [8.714, 3.862, 8.205], [2.881, 7.967, 4.518], [5.764, 6.49, 7.567], [9.198, 8.741, 7.004], [5.126, 0.516, 8.09], [2.569, 5.528, 6.749], [2.932, 3.196, 1.187], [7.374, 8.886, 2.03], [5.682, 4.135, 9.332], [10.493, 1.267, 10.081]], "Y": [[7.603, 4.453, 2.097], [4.985, 2.717, 7.758]]}}, "run_times": ["melt and quench on the learned potential PET-MAD-S 1.6, 3 runs (100 atoms): 3,846 to 5,684 s each on 4 vCPUs (Intel Xeon).", "r²SCAN+rVV10 relaxation in VASP, 6 runs (98 to 103 atoms): 281 to 1,684 s each on 16 vCPUs (AMD EPYC, Intel Xeon).", "r²SCAN response to a field in VASP, 4 runs (98 to 100 atoms): 1,065 to 2,289 s each on 16 vCPUs (AMD EPYC, Intel Xeon).", "r²SCAN+rVV10 force constants in VASP, 4 runs (98 to 100 atoms): 751 to 859 s each on 16 vCPUs (AMD EPYC).", "r²SCAN+rVV10 elastic constants in VASP, 6 runs (98 to 103 atoms): 814 to 1,845 s each on 16 vCPUs (AMD EPYC, Intel Xeon).", "HSE06 levels in VASP, 4 runs (98 to 100 atoms): 239 to 394 s each on 16 vCPUs (AMD EPYC, Intel Xeon).", "r²SCAN optical spectrum in VASP, 4 runs (98 to 100 atoms): 603 to 820 s each on 16 vCPUs (AMD EPYC, Intel Xeon).", "melt and quench on the learned potential PET-MAD-S 1.6 (with VASP's single points, to correct its pressure), 3 runs (98 to 103 atoms): 5,080 to 7,227 s each on 4 vCPUs (AMD EPYC)."]}